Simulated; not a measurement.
{"title": "Ru dissolved in AuAl₂", "series": ["Guests in AuAl₂, on the Al site", "Guests in AuAl₂, on the Au site", "Ru in intermetallic compounds, on a host atom's site"], "method": "Plane-wave PAW DFT in our DFT code, in a neutral periodic cell of the ideal crystal, of fixed size, at 0 K, with no zero-point energy or spin–orbit coupling. The learned potential PET-MAD-S 1.6 proposed starting structures, and gives none of the values. r²SCAN relaxed them with quicker settings: a 2×2×2 k-mesh, a smearing of 0.2 eV, coarser grids, larger cores for a host's late metals, and plane waves that fade out around 390 eV. r²SCAN's energies are single points at those structures, on a 6×6×6 mesh (interpolated from a coarser one) with that cutoff at 450 eV and a search for lower electronic and magnetic states, and are extrapolated from a smearing of 0.1 eV to none. PBEsol, RPBE and optB86b-vdW gave single points on the coarse mesh, with spin only where r²SCAN has moments and with those structures stretched to each one's own lattice, and take r²SCAN's correction for the mesh.", "definitions": "A solution energy is that of putting one guest atom in the crystal, and is positive where that costs energy. The guest comes from hexagonal close-packed Ru. A removed host atom goes to a reservoir at either of two limits. Each is where the host meets that pure element (face-centred cubic Au; face-centred cubic Al) or, if that comes first, where the other element's vacancies cost nothing. Each method has its own limits, which are named as in r²SCAN. These are outer bounds, which ignore antisites, the host's other compounds and any that the guest would form. A relaxation volume is by how much the defect would swell a free crystal, from the cell's pressure. The strain energy is roughly what that swelling would take off the solution energy, and hasn't been taken off. A route's highest saddle includes the making of any vacancy, and so is its activation energy in equilibrium, along its easiest direction. Routes and sites that aren't listed aren't compared, and may be lower.", "known_errors": "These solution energies haven't been checked against measurements. In compounds, activation energies were on average 51% off the measured ones, and 9 of 10 were too high. That misses our mark for the values. In tests, a final mesh 1.6 times as dense moved 9 solution energies by 0.03 eV on average (0.9% of their size, and 0.06 eV at most). Cells of twice the size moved 15 solution energies by 0.05 eV on average (1.4% of their size, and 0.19 eV at most). VASP in our DFT code's place moved 9 solution energies by 0.01 eV on average (0.3% of their size, and 0.03 eV at most).", "doubts": ["Some of these results are doubtful; see the notes after them."], "host": {"name": "AuAl₂", "structure": "fluorite", "space_group": "Fm-3m (225)", "r²SCAN lattice constants, Å": [6.012, 6.012, 6.012], "r²SCAN bulk modulus, GPa": 118, "supercell": "96 sites, at least 12.02 Å from their images", "formation energy, eV per atom": {"r²SCAN": -0.48, "PBEsol": -0.45, "RPBE": -0.42, "optB86b-vdW": -0.44}, "r²SCAN mean Bader charges, e": {"Au": -3.81, "Al": 1.9}, "r²SCAN chemical potentials, in eV from the pure elements'": {"Au-rich": {"Au": 0.0, "Al": -0.73}, "Al-rich": {"Au": -1.45, "Al": 0.0}}}, "sites": {"on the Au site": {"solution energy, eV": {"against pure Au": {"r²SCAN": 0.33, "PBEsol": 0.39, "RPBE": 0.03, "optB86b-vdW": 0.17}, "Au-rich": {"r²SCAN": 0.33, "PBEsol": 0.39, "RPBE": 0.03, "optB86b-vdW": 0.17}, "Al-rich": {"r²SCAN": -1.12, "PBEsol": -0.96, "RPBE": -1.22, "optB86b-vdW": -1.15}}, "agreement": "r²SCAN, PBEsol, RPBE and optB86b-vdW put its value against pure Au from 0.03 to 0.39 eV, a spread of 109% of r²SCAN's value.", "in r²SCAN": {"guest's nearest atoms' distances, Å": {"Al": [2.5, 2.5, 2.5, 2.5, 2.5, 2.51, 2.51, 2.51]}, "guest's Bader charge, e": -4.71, "guest's Bader volume, Å³": 40.5, "guest's moment, μB": 0.0, "relaxation volume, Å³": -1.9, "those distances in the perfect crystal, Å": {"Al": [2.6, 2.6, 2.6, 2.6, 2.6, 2.6, 2.6, 2.6]}, "guest's distance from the site, Å": 0.0, "largest move of a host atom, Å": 0.1, "strain energy of the fixed cell, eV": 0.0, "atoms around the guest (x y z from it, Å)": "Al 1.44 -1.45 -1.45; Al 1.44 -1.45 1.45; Al 1.45 1.45 -1.44; Al -1.45 -1.45 -1.44; Al -1.45 1.45 -1.44; Al 1.44 1.45 1.45; Al -1.45 -1.45 1.45; Al -1.45 1.45 1.45"}}, "on the Al site": {"solution energy, eV": {"against pure Al": {"r²SCAN": 2.2, "PBEsol": 2.25, "RPBE": 2.0, "optB86b-vdW": 2.19}, "Au-rich": {"r²SCAN": 1.48, "PBEsol": 1.57, "RPBE": 1.38, "optB86b-vdW": 1.53}, "Al-rich": {"r²SCAN": 2.2, "PBEsol": 2.25, "RPBE": 2.0, "optB86b-vdW": 2.19}}, "agreement": "r²SCAN, PBEsol, RPBE and optB86b-vdW put its value against pure Al from 2.00 to 2.25 eV, a spread of 11% of r²SCAN's value.", "in r²SCAN": {"guest's nearest atoms' distances, Å": {"Au": [2.66, 2.66, 2.66, 2.66], "Al": [2.95, 2.95, 2.95, 2.95, 2.95, 2.95]}, "guest's Bader charge, e": -0.17, "guest's Bader volume, Å³": 20.3, "guest's moment, μB": 0.36, "relaxation volume, Å³": -0.8, "those distances in the perfect crystal, Å": {"Au": [2.6, 2.6, 2.6, 2.6], "Al": [3.01, 3.01, 3.01, 3.01, 3.01, 3.01]}, "guest's distance from the site, Å": 0.0, "largest move of a host atom, Å": 0.06, "strain energy of the fixed cell, eV": 0.0, "atoms around the guest (x y z from it, Å)": "Au -1.53 -1.53 1.53; Au 1.53 1.53 1.53; Au -1.53 1.53 -1.53; Au 1.53 -1.53 -1.53; Al 0.00 0.00 2.95; Al -2.95 0.00 0.00; Al 0.00 -2.95 0.00; Al 0.00 2.95 0.00; Al 2.95 0.00 0.00; Al 0.00 0.00 -2.95"}}}, "compared": {"Au-rich": {"lowest of these sites": {"r²SCAN": "Au site", "PBEsol": "Au site", "RPBE": "Au site", "optB86b-vdW": "Au site"}, "each route's highest saddle over the guest on its lowest site, eV": {"by Al vacancies": {"PBEsol": 3.13, "RPBE": 2.88, "optB86b-vdW": 3.11}}}, "Al-rich": {"lowest of these sites": {"r²SCAN": "Au site", "PBEsol": "Au site", "RPBE": "Au site", "optB86b-vdW": "Au site"}, "each route's highest saddle over the guest on its lowest site, eV": {"by Al vacancies": {"r²SCAN": 6.07, "PBEsol": 5.84, "RPBE": 5.38, "optB86b-vdW": 5.75}}}}, "notes_on_the_results": {"doubts": ["The route by Al vacancies has doubts, which its own record lists."]}, "run_times": ["r²SCAN relaxation of the perfect supercell, in our DFT code (96 atoms): 43 s on 16 vCPUs (AMD EPYC).", "r²SCAN single points at the full cutoff, on the fine mesh with a search for lower electronic states, and on the coarse mesh, in our DFT code, 3 runs (96 atoms): 24 to 29 s each on one H100.", "single points in PBEsol, RPBE, optB86b-vdW, in our DFT code, 3 runs (96 atoms): 10 to 20 s each on one H100.", "relaxations of a reference crystal or molecule in each functional, in our DFT code, 8 runs (1 to 3 atoms): 5 to 14 s each on 8 vCPUs (AMD EPYC, Intel Xeon).", "a search for single sites' forms with the learned potential PET-MAD-S 1.6, which only proposes structures, 2 runs (96 atoms): 46 to 60 s each on 4 vCPUs (Intel Xeon).", "r²SCAN relaxations of one site, in our DFT code, 2 runs (96 atoms): 121 to 245 s each on 8 vCPUs (AMD EPYC 9755)."]}